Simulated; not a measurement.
{"formula": "CaSnO3", "space_group": "Pnma", "property": "barrier to an ion's migration", "of": {"ion": "Ca", "charge": 2, "mechanism": "vacancy", "path": "the easiest"}, "method": {"name": "r²SCAN in a supercell, on paths from nudged elastic bands in the learned potential PET-MAD", "program": "The DFT code, with UPET 0.3.1 and ASE 3.30 for the paths", "known_error": "For doubly charged ions in crystals without moments we have compared only four barriers with measurements, which plain r²SCAN missed by 0.1 to 0.3 eV, three of them too low; the highest of those barriers is about 2.7 eV."}, "notes": ["The barrier is the least energy, above the lowest form of one isolated vacancy, at which the hops that were found join into an endless path. The energy to make the vacancy, its binding to other defects, and zero-point motion are left out.", "The supercell has 80 atoms and repeats every 11.0 Å, with the crystal's lattice held. The vacancy is made by removing Ca²⁺, against a uniform background charge, so no polaron goes with it.", "The potential's own values and the size corrections come from structures that the learned potential PET-MAD relaxed and DFT didn't. The potential was trained on r²SCAN, and has no notion of charge.", "Each energy has its own size correction, for the strain between the defect and its periodic copies, which the potential finds in a cell of 320 atoms. By a sum over point charges, the charge's interaction with its copies makes the barrier too high by about 0.8 eV divided by the static permittivity, which wasn't calculated.", "Fixed settings of the search for hops, unless a run says otherwise: BFGS relaxes the defect's forms to 0.015 eV/Å or for 150 steps, whichever comes first. A band starts with 5 to 9 images between its ends, and has springs of 1 eV/Å² and the improved tangent. FIRE moves it to 0.3 eV/Å or for 25 steps, and then, with its top image climbing and looser limits for the others, to 0.04 eV/Å or for 80 steps. A band that passes a resting place is split there. A top image that hasn't settled is then moved on its own, by BFGS. A hop is given up if its ends relax to other places, if over 0.12 eV/Å is left on its top image, or if an atom jumps over 2.2 Å between images. In a larger cell BFGS relaxes each form and saddle to 0.01 eV/Å or for 110 steps, with a saddle kept from moving along its band. Any band still running 120 minutes into the search is stopped, and so is any relaxation at 180 minutes.", "Fixed settings of DFT's correction of a hop: it takes up to 10 quasi-Newton steps, which start from the potential's force constants and move no atom over 0.2 Å. They end once the next is predicted to change the energy by under 0.02 eV, or 0.06 after the last that is allowed, and that change is added. A saddle whose first forces reach 0.15 eV/Å (rms) is also tested by a step off it.", "The values leave out spin–orbit coupling.", "The remaining notes are on the crystal's structure and ground state.", "The gap in r²SCAN is typically 20 to 30% too narrow, by our tests."], "caution": "Some of these results are doubtful; see the notes after them.", "values": {"barrier_eV": 2.99, "path_crosses_the_crystal": "along a", "hops_calculated_in_DFT": [{"between": "two Ca sites", "length_Å": 4.07, "direction": "along ⟨101⟩", "saddle_above_the_lowest_form_eV": 2.99}, {"between": "two Ca sites", "length_Å": 4.0, "saddle_above_the_lowest_form_eV": 3.01}, {"between": "two Ca sites", "length_Å": 3.85, "direction": "along ⟨101⟩", "saddle_above_the_lowest_form_eV": 3.21}], "neighbours_of_the_moving_ion": {"at_the_limiting_saddle": "4 O at 2.12 to 2.29 Å and 4 Sn at 2.92 to 2.97 Å", "nearest_other_atom_there": "O at 2.98 Å", "nearest_O_there_had_they_not_moved": "1.56 to 2.42 Å", "nearest_O_when_it_is_on_its_lattice_site": "6 at 2.32 to 2.62 Å"}, "size_correction_in_the_barrier_eV": -0.03, "by_the_learned_potential_alone": {"barrier_eV": 2.99, "energies_along_the_limiting_hop_without_size_correction_eV": [0.01, 0.42, 1.96, 3.02, 2.38, 1.49, 0.92, 0.42, 0.01], "limiting_hop_bows_by_Å": 0.4}}, "structure": {"cell": {"a": 5.684, "b": 7.894, "c": 5.513}, "sites": [["Ca", "4c", 0.0533, 0.25, 0.4859], ["Sn", "4a", 0, 0, 0], ["O", "4c", 0.4615, 0.25, 0.6034], ["O", "8d", 0.2012, 0.5542, 0.6978]], "relaxed_in": "r²SCAN", "starting_structure": "a measured one from the Crystallography Open Database"}, "ground_state": {"method": "r²SCAN", "program": "dft", "energy_above_hull_meV_per_atom": 0, "magnetic_order": "none"}, "notes_on_the_results": {"notes": ["For the lowest vacancy and 1 of the other saddles, DFT's energy is that of a structure which the potential relaxed and DFT didn't, since DFT's forces on it were already small.", "On the potential's vacancy and saddle, r²SCAN found forces of 0.07 eV/Å (rms). Relaxing the saddle in r²SCAN moved atoms by up to 0.04 Å. That took 1 step for the saddle.", "Joining hops into one network in all three directions takes 3.01 eV, by a calculation that rests partly on structures which only the potential relaxed.", "In the supercell the potential has 3.02 eV for the saddle that limits its own easiest path, and on the same structures, with no atom moved, a second potential, PET-OMat, has 2.94 eV.", "The search follows a limited number of forms and hops, and can miss a lower path. Of 6 candidate hops, 3 were followed to a saddle."]}, "run_times": {"this_property": ["The learned potential PET-MAD, relaxations and nudged elastic bands for a vacancy's hops (79 atoms, at least 3 paths, minima and saddles relaxed again with 319 atoms): 2.0 min on 16 vCPUs (Intel Xeon).", "The learned potential PET-MAD, finite-difference Hessian to precondition DFT's steps, 4 runs (79 atoms): 74 to 82 s each on 4 vCPUs (AMD EPYC), summing to 5.2 min.", "r²SCAN single point, 6 runs (79 atoms, 1 k-point, charged cell): 21 to 36 s each on 4 vCPUs (AMD EPYC), summing to 2.6 min.", "Together these used 64 vCPU-minutes."]}}